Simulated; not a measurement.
{"material": "amorphous Si₄₈Y₃₆Al₁₆ oxide", "nominal_atomic_percent": {"Al": 5.84, "O": 63.5, "Si": 17.52, "Y": 13.14}, "how_its_cells_were_made": "The learned potential PET-MAD-S 1.6 cooled 6 melts of about 100 atoms (starting temperature 3800 to 4400 K) at 85 to 97 K/ps, with its pressure corrected to DFT's, to 45% of their starting temperature, and then to 300 K in a few ps. VASP, in r²SCAN+rVV10 without spin, then relaxed each glass's atoms and volume at 0 K. Springs kept the hot anions from pairing. So fast a quench leaves more disorder than a real glass has, and the composition may really crystallise or unmix.", "cell": "Number 2 of 6. One cell's values scatter about the glass's.", "atoms_in_the_cell": {"Al": 6, "O": 61, "Si": 17, "Y": 12}, "structure": {"method": "A learned potential's quench, last relaxed in r²SCAN+rVV10 by our DFT code.", "cubic_cell_side_angstrom": 10.86, "positions_angstrom": {"Al": [[8.03, 4.88, 10.34], [4.07, 4.0, 2.42], [1.71, 9.88, 5.6], [0.79, 10.32, 0.54], [2.15, 5.98, 9.07], [8.99, 3.14, 5.01]], "O": [[3.03, 2.85, 10.2], [7.98, 0.09, 5.51], [9.63, 7.21, 1.88], [3.75, 8.92, 8.69], [1.34, 8.17, 5.62], [2.9, 5.73, 10.63], [7.47, 0.14, 10.35], [10.06, 10.72, 10.63], [6.66, 0.31, 7.83], [0.88, 1.95, 8.67], [9.13, 6.51, 9.72], [4.9, 4.06, 4.03], [6.74, 8.79, 6.64], [0.55, 6.84, 0.24], [3.24, 0.65, 9.13], [0.68, 6.81, 3.24], [6.09, 1.64, 1.86], [7.02, 4.13, 2.42], [0.54, 5.03, 9.18], [1.69, 0.8, 1.2], [7.04, 5.64, 4.51], [7.14, 7.38, 1.24], [0.22, 10.79, 5.45], [1.78, 5.68, 5.88], [3.19, 2.51, 2.35], [1.84, 10.29, 7.33], [5.7, 10.17, 4.05], [7.24, 2.84, 4.56], [3.72, 5.69, 8.23], [8.55, 4.11, 6.41], [7.68, 3.29, 0.25], [1.29, 1.63, 3.85], [9.67, 4.68, 0.26], [9.55, 4.35, 3.85], [1.38, 7.22, 8.1], [4.69, 7.38, 0.46], [5.94, 2.09, 9.59], [8.76, 1.24, 1.62], [2.99, 9.75, 4.39], [4.06, 10.42, 1.92], [8.76, 1.66, 8.65], [8.07, 4.32, 8.7], [8.28, 9.68, 1.59], [4.42, 6.8, 5.72], [0.34, 9.18, 1.73], [3.15, 3.01, 7.65], [7.05, 6.26, 7.19], [8.1, 8.09, 3.66], [10.14, 6.77, 6.45], [9.51, 1.7, 3.95], [10.51, 2.49, 6.0], [6.39, 5.57, 10.38], [5.0, 3.68, 0.91], [8.9, 9.73, 7.67], [6.58, 7.95, 9.45], [3.54, 5.64, 2.33], [1.39, 9.87, 9.78], [5.8, 4.04, 7.25], [4.55, 8.1, 3.24], [0.69, 3.18, 1.77], [2.32, 7.7, 1.65]], "Si": [[7.53, 10.23, 6.83], [6.55, 4.21, 3.99], [6.2, 7.15, 10.8], [7.2, 1.19, 9.1], [4.3, 9.74, 3.33], [6.48, 3.08, 1.27], [1.64, 2.03, 2.29], [7.28, 4.67, 7.3], [3.36, 6.63, 1.02], [0.93, 6.91, 6.58], [2.5, 2.14, 8.85], [8.65, 0.05, 0.57], [10.86, 1.38, 4.81], [2.64, 10.03, 8.72], [0.55, 7.57, 1.76], [10.48, 5.82, 10.31], [8.32, 8.13, 2.05]], "Y": [[3.8, 4.63, 6.25], [6.16, 7.74, 4.66], [10.58, 0.05, 8.4], [9.58, 6.41, 4.22], [4.15, 1.21, 0.61], [2.72, 7.22, 4.07], [7.39, 0.63, 3.53], [4.76, 4.0, 9.43], [5.05, 7.53, 7.8], [10.06, 3.38, 8.03], [8.48, 7.62, 7.99], [9.49, 3.27, 1.95]]}}, "density": {"method": "The volume that VASP's r²SCAN+rVV10 gave after the learned potential's quench.", "known_error": "It was 4% from the measured density (root mean square) in 45 oxide glasses and dense films.", "g_per_cm3": 3.48}, "thermal_conductivity": {"method": "Calculated by the harmonic theory of Allen and Feldman, in r²SCAN+rVV10 without spin, by our plane-wave PAW DFT code. That relaxed the cell's atoms again at its volume, to 0.003 eV/Å, and found its force constants by perturbation theory, at 500 eV and Γ. They were interpolated to 4×4×4 wavevectors, with the long-ranged forces of the Born charges. A mode's diffusivity sums its couplings to the others by the heat flux, and we gave that sum's delta function a Gaussian's standard deviation of 1.4 meV, which is four spacings of the lower half of the modes. The modes have Bose–Einstein statistics, and the structure is frozen at every temperature. Anharmonicity, the long free paths of sound waves, any electrons' heat and a film's interfaces are left out.", "known_error": "It usually reads low, and it failed its check on films. For about 55 bulk oxide glasses at room temperature, it gave a median 0.8 of the measured value, and 0.65 to 1.1 for eight in ten. About a quarter of those were measured as diffusivities, which we multiplied by our own heat capacities. For 19 oxide and nitride films the median was 0.8 too, but that range was 0.5 to 1.6, and it predicted the changes between one laboratory's films no better than assuming none. In–Zn and In–Ga–Zn oxides read 0.45 to 0.75, and no oxide of Hf or Zr could be checked. Other temperatures are nearly unchecked, and the cold values can be much lower still, as Si₃N₄'s was at 100 K.", "at_300_k_w_per_m_k": 0.782, "along_x_y_and_z_at_300_k_w_per_m_k": [0.849, 0.707, 0.79], "by_temperature_w_per_m_k": {"100 K": 0.404, "150 K": 0.554, "200 K": 0.656, "250 K": 0.728, "300 K": 0.782, "400 K": 0.854, "500 K": 0.898, "600 K": 0.927}}, "dielectric_response": {"method": "Perturbation theory in r²SCAN+rVV10 by our DFT code, on a shifted 2×2×2 mesh, with the ions' part from the harmonic modes at Γ. One soft mode can dominate that part in a cell.", "known_error": "These weren't themselves checked against measurements. In 356 oxide cells both constants were a median 2% above those of a method in VASP, whose static constant erred by about 25% against measured oxides. That one was 1.6 to 1.8 times too high for five of nine films with much La or Zr, and only 0.4 to 0.6 of the four highest measured constants, those of Nb₂O₅, SrTa₂O₆, LaLuO₃ and a bismuth borate.", "electronic_dielectric_constant": 2.85, "static_dielectric_constant": 8.52, "mean_born_charges_e": {"Al": 2.75, "O": -1.88, "Si": 3.23, "Y": 3.62}}, "run_times": ["r²SCAN+rVV10 relaxation, perturbation theory with a field and Allen–Feldman sums in our DFT code (96 atoms): 410 s on 16 vCPUs (AMD EPYC)."]}